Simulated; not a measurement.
{"formula": "Y5Mg", "space_group": "P4/mmm", "property": "plasma frequency and Fermi velocity", "method": {"name": "r²SCAN", "program": "The DFT code and BoltzTraP2 26.3.1", "known_error": "In our tests on 28 metals, its plasma frequencies missed the measured ones by 13% in the median and were mostly too high, most of all in the magnets Fe and FeSn, at 1.7 and 2.6 times the measured."}, "notes": ["BoltzTraP2 interpolated the bands from 128 irreducible k-points. The sums over the Fermi surface are at 300 K, without spin–orbit coupling. The plasma frequency is Drude's, unscreened. All electrons are taken to have one mean free path λ, which isn't calculated. Correlations that make electrons heavier are left out.", "These are the figures of the magnetic order that is given, and can change much with that order.", "The remaining notes are on the crystal's structure and ground state.", "r²SCAN can give a metal moments that are too large, or that the real one lacks, and can choose the wrong order."], "caution": "The crystal's structure or ground state is in some doubt; see the notes after the results.", "values": {"plasma_frequency_eV": 2.63, "rms_fermi_velocity_1e5_m_per_s": 2.88, "resistivity_times_mean_free_path_1e-16_ohm_m2": 21.3, "lowest_plasma_frequency_eV": 1.09, "highest_plasma_frequency_eV": 3.13, "resistivity_times_mean_free_path_along_best_axis_1e-16_ohm_m2": 15.1, "resistivity_times_mean_free_path_along_worst_axis_1e-16_ohm_m2": 113}, "structure": {"cell": {"a": 3.753, "c": 13.428}, "sites": [["Y", "1a", 0, 0, 0], ["Y", "2g", 0, 0, 0.3525], ["Y", "2h", 0.5, 0.5, 0.1743], ["Mg", "1d", 0.5, 0.5, 0.5]], "relaxed_in": "r²SCAN", "starting_structure": "a calculated one from the Alexandria database"}, "ground_state": {"method": "r²SCAN", "program": "dft", "energy_above_hull_meV_per_atom": 34, "magnetic_order": "antiferromagnetic", "kind_of_order_is_decided_in_this_method": false}, "notes_on_the_results": {"notes": ["The plasma frequency is 3.13 eV in the ab plane and 1.09 along c, with a root mean square of 2.63. On their own k-mesh, these sums have 1.01 states per eV and atom at the Fermi level.", "The resistivity times λ is 15.1 × 10⁻¹⁶ Ω m² in the ab plane and 113 along c, with a harmonic mean of 21.3.", "The remaining notes are on the crystal's structure and ground state.", "The magnetic order is undecided, since the lowest states are too close to rank with confidence.", "Against the structure on which the magnetic orders were first compared, the lowest one's relaxation strains the crystal by up to 1.7% and shifts atoms by up to 0.08 Å."]}, "run_times": {"this_property": ["r²SCAN single point with band energies, 3 runs (6 atoms, 484 k-points, spin-polarised): from 14 s (bands at 56 k-points) to 30 s (bands at 320 k-points) on 16 vCPUs (AMD EPYC), summing to 63 s.", "BoltzTraP2, band interpolation and Boltzmann transport, 2 runs (6 atoms, 12 bands): 3 s (56 irreducible k-points) and 4 s (128 irreducible k-points) on 4 vCPUs (AMD EPYC).", "Together these used 17 vCPU-minutes."]}}